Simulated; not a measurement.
{"formula": "ScTe", "space_group": "P4/nmm", "property": "Bader charges", "method": {"name": "r²SCAN+rVV10, with Bader's analysis of the density", "program": "our DFT code", "known_error": "In our tests on over 100 crystals, our DFT code's and VASP's mean charges of an element differed by 0.01 e in the median, and by about 0.3 e at most, in perchlorates, where our DFT code's match a calculation with all the electrons."}, "notes": ["A Bader charge is not an oxidation state: in a salt it's usually smaller, and in an alloy it also counts how the atoms share the space.", "Our own script averages the atoms' charges, and gives any maximum of the density on a bond between two like atoms of a non-metal or metalloid to those atoms.", "Electrons between the atoms, as in an electride, count as an atom's unless the density has a maximum there.", "The values leave out spin–orbit coupling."], "caution": "The crystal's structure or ground state is in some doubt; see the notes after the results.", "structure": {"origin_choice": 2, "cell": {"a": 4.019, "c": 6.209}, "sites": [["Sc", "2c", 0.25, 0.25, 0.18], ["Te", "2c", 0.25, 0.25, 0.7119]], "relaxed_in": "r²SCAN+rVV10", "starting_structure": "a calculated one from the Alexandria database"}, "values": {"mean_charges_e": {"Sc": 1.47, "Te": -1.47}, "mean_basin_volumes_Å3": {"Sc": 12.8, "Te": 37.3}}, "ground_state": {"method": "r²SCAN+rVV10", "program": "our DFT code", "energy_above_hull_meV_per_atom": 59, "magnetic_order": "none"}, "notes_on_the_results": {"notes": ["The remaining notes are on the crystal's structure and ground state.", "The crystal lies 59 meV per atom above another structure of this formula, one from the Materials Project in space group P6_3/mmc."]}, "run_times": {"this_property": ["Our DFT code, r²SCAN+rVV10 single point with Bader charges (4 atoms, 2,016 k-points): 17 s on 4 vCPUs (AMD EPYC)."]}}